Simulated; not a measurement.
{"formula": "Hf2Zr7", "space_group": "P-62m", "property": "Bader charges", "method": {"name": "r²SCAN, with Bader's analysis of the density", "program": "our DFT code", "known_error": "In our tests on over 100 crystals, our DFT code's and VASP's mean charges of an element differed by 0.01 e in the median, and by about 0.3 e at most, in perchlorates, where our DFT code's match a calculation with all the electrons."}, "notes": ["Sites are numbered by element in the order of the structure's list, and are given only where an element's atoms differ by 0.05 e or more.", "A Bader charge is not an oxidation state: in a salt it's usually smaller, and in an alloy it also counts how the atoms share the space.", "Our own script averages the atoms' charges, and gives any maximum of the density on a bond between two like atoms of a non-metal or metalloid to those atoms.", "Electrons between the atoms, as in an electride, count as an atom's unless the density has a maximum there.", "The values leave out spin–orbit coupling."], "values": {"mean_charges_e": {"Hf": -0.91, "Zr": 0.26}, "charges_of_unlike_sites_e": {"Zr1": -0.7, "Zr2": 0.25, "Zr3": 0.59}, "mean_basin_volumes_Å3": {"Hf": 28.1, "Zr": 21.7}}, "structure": {"cell": {"a": 8.736, "c": 3.147}, "sites": [["Hf", "2c", "1/3", "2/3", 0], ["Zr", "1b", 0, 0, 0.5], ["Zr", "3f", 0.3205, 0, 0], ["Zr", "3g", 0.6513, 0, 0.5]], "relaxed_in": "r²SCAN", "starting_structure": "a calculated one from the Alexandria database"}, "ground_state": {"method": "r²SCAN", "program": "our DFT code", "energy_above_hull_meV_per_atom": 54, "magnetic_order": "none"}, "run_times": {"this_property": ["Our DFT code, r²SCAN single point with Bader charges (9 atoms, 576 k-points): 59 s on 4 vCPUs (AMD EPYC)."]}}